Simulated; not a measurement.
{"formula": "HfNbCu", "space_group": "P4/nmm", "property": "relaxed structure and formation energy", "method": {"name": "r²SCAN", "program": "dft", "known_error": "On alloys and other crystals with few anions or none in our tests, it missed measured formation enthalpies by 0.05 eV per atom and volumes by 1.5% on average. Its competing phases and elements may have used any of our builds. Put on one zero, their energies agreed within 0.13 meV per atom in nine of ten, but about one magnetic run in fifty ended in another state."}, "notes": ["A learned potential took the relaxation's first steps, and DFT finished it. No distortion of lower symmetry was looked for, except any that an order of spins or orbitals brings, so the crystal may be unstable against one.", "The values with spin–orbit coupling rest on a further run, with no atom moved. All the others leave it out.", "The hull is built from a list of measured and predicted phases of these elements, in the same method. Most of those were relaxed by a learned potential and then loosely by DFT, which in a few left the potential's cell as it was.", "In our tests the cohesive energies of 22 transition metals missed by 0.4 eV per atom on average, and a compound carries its elements' errors in proportion.", "The states at the Fermi level are averaged over about 0.1 eV.", "The formation energy is relative to hcp Hf, bcc Nb and fcc Cu.", "Our list of phases has no other structure of this formula, so none was compared."], "values": {"formation_energy_eV_per_atom": -0.097, "energy_above_hull_meV_per_atom": 21, "cohesive_energy_eV_per_atom": 5.66, "band_gap_eV": 0.0, "states_at_fermi_level_per_eV_per_atom": 0.77, "unenhanced_sommerfeld_coefficient_mJ_per_K2_per_mol_of_atoms": 1.82, "density_g_per_cm3": 10.82, "volume_Å3_per_atom": 17.13, "magnetic_order": "none", "formation_energy_with_spin_orbit_eV_per_atom": -0.1, "band_gap_with_spin_orbit_eV": 0.0, "states_at_fermi_level_with_spin_orbit_per_eV_per_atom": 0.78, "dimensions_of_bonding": 3, "is_polar": false, "nearest_neighbours_Å": {"Cu–Cu": 2.66, "Hf–Cu": 2.73, "Nb–Nb": 2.8}, "neighbours": {"Hf": "5 Cu (1 at 2.73 and 4 at 2.78 Å), 5 Nb (4 at 2.95 and 1 at 3.30 Å) and 4 Hf at 3.33 Å", "Nb": "8 Nb (4 at 2.80 and 4 at 3.33 Å), 5 Hf (4 at 2.95 and 1 at 3.30 Å) and 1 Cu at 3.27 Å", "Cu": "4 Cu at 2.66 Å, 5 Hf (1 at 2.73 and 4 at 2.78 Å) and 1 Nb at 3.27 Å"}, "lowest_mixture_of_other_formulas": [{"formula": "Hf7Cu10", "space_group": "Cmce", "share_of_atoms": 0.436, "formation_energy_eV_per_atom": -0.19, "structure_is_from": "the Materials Project"}, {"formula": "Nb", "share_of_atoms": 0.333}, {"formula": "Hf2Cu", "space_group": "I4/mmm", "share_of_atoms": 0.231, "formation_energy_eV_per_atom": -0.153, "structure_is_from": "the Materials Project"}], "energy_above_that_mixture_meV_per_atom": 21}, "structure": {"origin_choice": 2, "cell": {"a": 3.325, "c": 9.297}, "sites": [["Hf", "2c", 0.25, 0.25, 0.2266], ["Nb", "2c", 0.25, 0.25, 0.5813], ["Cu", "2c", 0.25, 0.25, 0.9327]], "relaxed_in": "r²SCAN", "before_relaxation": {"source": "a calculated one from the Alexandria database", "space_group": "P4/nmm", "origin_choice": 2, "cell": {"a": 3.339, "c": 9.385}, "sites": [["Hf", "2c", 0.25, 0.25, 0.2283], ["Nb", "2c", 0.25, 0.25, 0.5828], ["Cu", "2c", 0.25, 0.25, 0.9323]]}}, "notes_on_the_results": {"notes": ["The relaxed crystal is itself among the listed phases, one from Alexandria.", "No lower state came from starting with parallel or opposed spins."]}, "run_times": {"relaxation_and_ground_state": ["The learned potential PET-MAD, first guess at the structure, which DFT may not use (6 atoms): 23 s on 4 vCPUs (AMD EPYC).", "r²SCAN single point, 11 runs: from 3 s (6 atoms, 384 k-points, light settings) to 60 s (12 atoms, 192 k-points, spin-polarised, light settings) on 4 vCPUs, summing to 3.5 min.", "r²SCAN relaxation (6 atoms, 384 k-points, 5 steps): 15 s on 4 vCPUs (Intel Xeon 6975P-C).", "r²SCAN single point with band energies (6 atoms, 432 k-points, bands at 205 k-points): 18 s on 4 vCPUs (Intel Xeon 6975P-C).", "r²SCAN single point with density of states (6 atoms, 216 k-points, 1,728-point k-mesh for the density of states): 11 s on 4 vCPUs (AMD EPYC 9R45).", "r²SCAN+SOC single point with density of states (6 atoms, 216 k-points, 1,728-point k-mesh for the density of states): 31 s on 4 vCPUs (AMD EPYC 9R45).", "Together these used 21 vCPU-minutes."]}}